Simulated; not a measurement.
{"formula": "Au4SnSb3", "space_group": "Pm-3m", "property": "surface energy and work function", "of": {"face": "(1 1 1)", "terminations": ["SnSb3, with 4 Au at 1.65 Å beneath it as cut", "4 Au, with SnSb3 at 1.64 Å beneath it as cut"]}, "method": {"name": "r²SCAN on a slab", "program": "dft", "known_error": "In our r²SCAN tests, work functions were 0.2 eV too low on average and up to 0.7 (37 faces of 16 crystals), and five elements' mean surface energies within 21% of measurement; compounds' are untested."}, "notes": ["The surface stress is rough: in our test on one face of a metal, it went from 0.8 to 1.9 N/m with the mesh and the thickness.", "The cut breaks 16.0 Au–Sb (2.85 Å) and 5.3 Au–Sn (2.85 Å) bonds per nm², for the two new faces together.", "The slab's two sides differ, so its energy and stress are their means, and any pair of numbers is in the order of the terminations.", "The slab is bare and stoichiometric. A learned potential (PET-OMat) chose its cut and starting positions, from which r²SCAN relaxed it, with its middle held. A reconstruction may have been missed, and no other thickness was tried.", "The values leave out spin–orbit coupling."], "structure": {"cell": {"a": 5.699}, "sites": [["Au", "1a", 0, 0, 0], ["Au", "3c", 0, 0.5, 0.5], ["Sn", "1b", 0.5, 0.5, 0.5], ["Sb", "3d", 0.5, 0, 0]], "relaxed_in": "r²SCAN", "starting_structure": "a calculated one from the Alexandria database", "slab": {"atoms": 32, "thickness_A": 13.2, "surface_cell": {"a": 8.06, "b": 8.06, "gamma": 60.0}}}, "values": {"mean_surface_energy_J_per_m2": 0.82, "work_function_eV": [4.4, 4.46], "mean_tensile_surface_stress_averaged_over_directions_N_per_m": -0.6, "outer_atoms_move_out_from_slab_middle_A": [{"Sb": -0.23, "Sn": -0.26}, {"Au": -0.19}]}, "ground_state": {"method": "r²SCAN", "program": "dft", "energy_above_hull_meV_per_atom": 25, "magnetic_order": "none"}, "notes_on_the_results": {"notes": ["Another cut of this face gives 0.75 J/m², as the mean of its two sides."]}, "run_times": {"this_property": ["The learned potential PET-OMat, first guess at the structure, which DFT may not use (8 atoms): 9 s on 4 vCPUs (AMD EPYC).", "The learned potential PET-OMat, screening and relaxations of candidate slabs, 3 runs (at most 112 atoms): from 29 s (1 face) to 2.8 min (7 faces) on 16 vCPUs, summing to 3.8 min.", "r²SCAN relaxation in a fixed cell, 4 runs (cell with vacuum): from 23 s (32 atoms, 25 k-points, 4 steps) to 1.9 min (24 atoms, 35 k-points, 6 steps) on 16 vCPUs, summing to 4.0 min.", "r²SCAN single point, 4 runs (cell with vacuum): from 22 s (24 atoms, 100 k-points) to 2.0 min (32 atoms, 49 k-points) on 16 vCPUs, summing to 4.3 min.", "r²SCAN single point, 3 runs (8 atoms): from 34 s (1,200 k-points) to 1.8 min (1,190 k-points) on 4 vCPUs, summing to 3.2 min.", "Together these used 3.5 vCPU-hours.", "These runs were for 4 cuts of its faces together."]}}